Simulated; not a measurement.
{"formula": "Ba(OH)2·3H2O", "space_group": "Pnma", "property": "electric field gradients and quadrupole couplings", "method": {"name": "r²SCAN+rVV10", "program": "dft", "known_error": "In our tests on 74 crystals, 83 quadrupole couplings of various elements lay typically 10% from the measured ones, and within 25% four times in five, though small ones can be far off."}, "notes": ["The gradients are for atoms at rest. Vzz is the tensor's principal value of largest size. A coupling is the size of eQVzz/h, for the isotope's tabulated quadrupole moment Q (Stone, IAEA, INDC(NDS)-0833, 2021). A site's number counts its element's sites in the structure's order.", "Our tests had no ²H. Where water or a CH₃, NH₃ or NH₄ group turns, a measured coupling is an average, and can be far smaller.", "The remaining notes are on the crystal's structure and ground state.", "The gap in r²SCAN+rVV10 is typically 20 to 30% too narrow, by our tests."], "caution": "Some of these results are doubtful; see the notes after them.", "structure": {"cell": {"a": 7.527, "b": 11.192, "c": 5.876}, "sites": [["Ba", "4c", 0.0337, 0.25, 0.078], ["O", "4c", 0.3946, 0.25, 0.9733], ["O", "8d", 0.0586, 0.0784, 0.7561], ["O", "8d", 0.2273, 0.0971, 0.3673], ["H", "8d", 0.0391, 0.5225, 0.2592], ["H", "8d", 0.0482, 0.6801, 0.396], ["H", "8d", 0.1686, 0.0839, 0.5196], ["H", "8d", 0.1965, 0.525, 0.8348]], "relaxed_in": "r²SCAN+rVV10", "starting_structure": "a measured one from the Crystallography Open Database"}, "values": {"sites": {"Ba": {"Vzz_1e21_V_per_m2": -3.73, "asymmetry": 0.89, "isotope": "137Ba", "quadrupole_coupling_size_MHz": 21.3, "highest_NQR_line_MHz": 11.9}, "O1": {"Vzz_1e21_V_per_m2": -11.2, "asymmetry": 0.85, "Vzz_axis": "at 89° to the line to its nearest atom, an H", "isotope": "17O", "quadrupole_coupling_size_MHz": 6.92, "highest_NQR_line_MHz": 1.88}, "O2": {"Vzz_1e21_V_per_m2": 11.6, "asymmetry": 0.23, "Vzz_axis": "towards a neighbouring H", "isotope": "17O", "quadrupole_coupling_size_MHz": 7.16, "highest_NQR_line_MHz": 2.12}, "O3": {"Vzz_1e21_V_per_m2": -10.1, "asymmetry": 0.96, "Vzz_axis": "at 89° to the line to its nearest atom, an H", "isotope": "17O", "quadrupole_coupling_size_MHz": 6.24, "highest_NQR_line_MHz": 1.66}, "H1": {"Vzz_1e21_V_per_m2": 4.15, "asymmetry": 0.04, "isotope": "2H", "quadrupole_coupling_size_MHz": 0.287, "highest_NQR_line_MHz": 0.218}, "H2": {"Vzz_1e21_V_per_m2": 2.64, "asymmetry": 0.14, "isotope": "2H", "quadrupole_coupling_size_MHz": 0.183, "highest_NQR_line_MHz": 0.143}, "H3": {"Vzz_1e21_V_per_m2": 2.39, "asymmetry": 0.13, "isotope": "2H", "quadrupole_coupling_size_MHz": 0.165, "highest_NQR_line_MHz": 0.129}, "H4": {"Vzz_1e21_V_per_m2": 2.42, "asymmetry": 0.1, "isotope": "2H", "quadrupole_coupling_size_MHz": 0.167, "highest_NQR_line_MHz": 0.13}}}, "ground_state": {"method": "r²SCAN+rVV10", "program": "dft", "energy_above_hull_meV_per_atom": 0, "magnetic_order": "none"}, "notes_on_the_results": {"notes": ["By Löwdin's projections, O1's p orbital along the axis of Vzz holds 1.88 electrons, and the two across it 1.58 each on average; O2's p orbital along the axis of Vzz holds 1.50 electrons, and the two across it 1.78 each on average; O3's p orbital along the axis of Vzz holds 1.87 electrons, and the two across it 1.59 each on average. These counts move charge from anions to cations, so they compare only between sites with like neighbours, and to about 0.03 electron. In our tests such counts followed large changes of a gradient, but not always those of about 10%.", "Where the asymmetry is near 1, Vzz's sign and axis say little."]}, "run_times": {"this_property": ["r²SCAN+rVV10 single point with electric field gradients (56 atoms, 80 k-points): 14 s on 16 vCPUs (AMD EPYC).", "r²SCAN+rVV10 single point (56 atoms, 80 k-points): 14 s on 16 vCPUs (AMD EPYC).", "Together these used 7.5 vCPU-minutes."]}}